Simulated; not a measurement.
{"formula": "BaSO4", "space_group": "Pnma", "property": "the elastic constants, and the bulk, shear and Young's moduli, in a hybrid", "method": {"name": "small strains in a hybrid, starting from the crystal as relaxed in B3LYP", "program": "dft", "run_in": "B3LYP", "as_run": ["The DFT code strained the relaxed crystal in B3LYP. Its stresses are corrected for a coarse k-mesh by runs of r²SCAN."], "in_general": "The crystal is strained slightly along each independent direction, in the hybrid that relaxed it and its own magnetic order. Each cell's atoms are relaxed on a coarse k-mesh, and r²SCAN's change of stress on a fine one corrects for that, except in a magnetic or correlated insulator, or where a strain nearly closes r²SCAN's gap. The moduli are Hill's means at 0 K. The DFT code relaxes the crystal and each strained cell's atoms, and gives the stresses. Our own scripts combine them and fit the constants."}, "notes": ["The DFT code strained the relaxed crystal in B3LYP. Its stresses are corrected for a coarse k-mesh by runs of r²SCAN."], "caution": "Some of these results are doubtful; see the notes after them.", "values": {"bulk_modulus_in_GPa": 51, "shear_modulus_in_GPa": 11, "Young's_modulus_in_GPa": 31}, "structure": {"cell": {"a": 8.981, "b": 5.597, "c": 7.266}, "sites": [["Ba", "4c", 0.1861, 0.25, 0.1564], ["S", "4c", 0.0605, 0.25, 0.6887], ["O", "4c", 0.1789, 0.25, 0.5474], ["O", "4c", 0.4109, 0.25, 0.8922], ["O", "8d", 0.0788, 0.0343, 0.8076]], "relaxed_in": "B3LYP", "starting_structure": "a measured one from the Crystallography Open Database"}, "notes_on_the_results": {"notes": ["Elastic constants in GPa (atoms relaxed under strains of about 1%, x along a and y in the plane of a and b): C₁₁ = 83.3, C₁₂ = 41.2, C₁₃ = 34.4, C₂₂ = 68.4, C₂₃ = 30.4, C₃₃ = 96.6, C₄₄ = 0.8, C₅₅ = 26.0, C₆₆ = 17.3.", "A polycrystal, by Hill's mean: bulk modulus 50.8 GPa, shear modulus 11.0 GPa, Young's modulus 30.7 GPa, Poisson's ratio 0.40. The crystal is so anisotropic that the mean is only a rough guide, since Reuss's and Voigt's bounds put the shear modulus between 3.6 and 18.3 GPa.", "Held at the hybrid's lattice and not its own, and with its atoms relaxed, r²SCAN gives a bulk modulus of 45.3 GPa and a shear modulus of 11.3 GPa."]}, "run_times": {"this_calculation": ["r²SCAN relaxation in a fixed cell for the elastic constants, 7 runs (24 atoms, 48 k-points): from 26 s (6 steps) to 49 s (11 steps) on 16 vCPUs (AMD EPYC), summing to 3.9 min.", "B3LYP relaxation in a fixed cell for the elastic constants, 6 runs (24 atoms, 12 k-points): from 2.4 min (5 steps) to 5.8 min (7 steps) on 16 vCPUs, summing to 25 min.", "r²SCAN single point for the elastic constants, 12 runs (24 atoms): from 5 s (12 k-points) to 15 s (48 k-points) on 4 vCPUs (AMD EPYC), summing to 1.9 min.", "Together these used 7.7 vCPU-hours."]}}